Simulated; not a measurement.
{"formula": "EuYCuSeS2", "space_group": "Cmcm", "property": "electric field gradients and quadrupole couplings", "method": {"name": "r²SCAN", "program": "dft", "known_error": "In our tests on 74 crystals, none a known magnet or with a U, 83 quadrupole couplings lay typically 10% from the measured ones, but small ones can be far off, and in four salts with nearly degenerate d orbitals Fe's Mössbauer splittings were mostly 1.6 to 3 times too large."}, "notes": ["The gradients are for atoms at rest. Vzz is the tensor's principal value of largest size. A coupling is the size of eQVzz/h, for the isotope's tabulated quadrupole moment Q (Stone, IAEA, INDC(NDS)-0833, 2021).", "Spin–orbit coupling is left out, which can move the gradients at and beside Eu. In our tests it moved some heavy elements' by next to nothing, and Bi's in Bi₂Se₃ by over half.", "We haven't compared a gradient at Eu with measurement, so the known error doesn't cover it.", "The gradients are those of the magnetic state, whose order, uneven filling of the orbitals or slight distortion can give a site a gradient or an asymmetry that the structure's symmetry forbids. Where it makes a site's atoms differ, the largest is given. An NQR line leaves out the hyperfine field of that order, which would split it.", "The remaining notes are on the crystal's structure and ground state.", "r²SCAN can make the volume of a compound of divalent Eu 5% too small.", "r²SCAN puts europium's filled 4f states too high, so the real gap may be much wider than r²SCAN's.", "r²SCAN can choose the wrong magnetic order, or give one to a crystal that really has none."], "caution": "The crystal's structure or ground state is in some doubt; see the notes after the results.", "structure": {"cell": {"a": 3.943, "b": 13.091, "c": 10.51}, "sites": [["Eu", "4c", 0, 0.2352, 0.25], ["Y", "4a", 0, 0, 0], ["Cu", "4c", 0, 0.5262, 0.25], ["Se", "4c", 0, 0.9124, 0.25], ["S", "8f", 0, 0.3669, 0.5752]], "relaxed_in": "r²SCAN", "starting_structure": "a calculated one from the Open Quantum Materials Database"}, "values": {"sites": {"Eu": {"Vzz_1e21_V_per_m2": -6.8, "asymmetry": 0.69, "isotope": "151Eu", "quadrupole_coupling_size_MHz": 149, "highest_NQR_line_MHz": 41.4}, "Y": {"Vzz_1e21_V_per_m2": 2.71, "asymmetry": 0.57}, "Cu": {"Vzz_1e21_V_per_m2": 1.96, "asymmetry": 0.62, "Vzz_axis": "along a", "isotope": "63Cu", "quadrupole_coupling_size_MHz": 10.4, "highest_NQR_line_MHz": 5.53}, "Se": {"Vzz_1e21_V_per_m2": -7.54, "asymmetry": 0.45}, "S": {"Vzz_1e21_V_per_m2": 4.09, "asymmetry": 0.14, "isotope": "33S", "quadrupole_coupling_size_MHz": 6.87, "highest_NQR_line_MHz": 3.45}}}, "ground_state": {"method": "r²SCAN", "program": "dft", "energy_above_hull_meV_per_atom": 18, "magnetic_order": "ferromagnetic", "kind_of_order_is_decided_in_this_method": false}, "notes_on_the_results": {"notes": ["By Löwdin's projections, Cu's d orbitals hold 9.77 electrons, and dxy + dx²−y² − (dxz + dyz)/2 − dz² is −0.02, with z along the axis of Vzz. These counts move charge from anions to cations, so they compare only between sites with like neighbours, and to about 0.03 electron. A positive imbalance makes Vzz more positive, but uneven p orbitals, which aren't counted, often outweigh it.", "The remaining notes are on the crystal's structure and ground state.", "The magnetic order is undecided, since the lowest states are too close to rank with confidence."]}, "run_times": {"this_property": ["r²SCAN single point with electric field gradients (12 atoms, 180 k-points, spin-polarised): 45 s on 16 vCPUs (Intel Xeon).", "r²SCAN single point (12 atoms, 180 k-points, spin-polarised): 52 s on 16 vCPUs (Intel Xeon).", "Together these used 26 vCPU-minutes."]}}